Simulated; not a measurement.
{"formula": "BSb", "space_group": "F-43m", "property": "the gap in a hybrid that is tuned to an exact condition in this crystal", "method": {"name": "an optimally tuned hybrid, starting from the crystal as relaxed in r²SCAN", "program": "Our DFT code; Quantum ESPRESSO 7.5 and the patched development version 8.0dev_s227 for the tuning; Wannier90 4.0.3", "run_in": "an optimally tuned hybrid with spin–orbit coupling", "in_general": "It is a PBE-based variant of Wing et al.'s hybrid (arXiv:2012.03278). Exact exchange has a share 1/ε∞ at long range. At short range it is tuned until removing an electron from a valence Wannier function costs its level's depth. Elements beyond Ni bring spin–orbit coupling. On 16 simple solids' measured cells, ours missed measured gaps by 0.13 eV on average, 0.4 at worst, allowing for omitted zero-point motion. Quantum ESPRESSO gives the energies, Wannier90 the function, pydefect the images' term and our DFT code the bands. Our own scripts find the share and the function's level and spread, and take spin–orbit coupling and off-mesh edges from a simpler hybrid.", "caveats": ["With r²SCAN's permittivity in place of a hybrid's, this version's gaps lay 0.1 eV under the published method's on average in 16 solids, and 0.3 eV under at most."]}, "notes": ["The crystal as relaxed in r²SCAN was calculated, with no atom moved, in a hybrid based on PBE whose share of exact exchange changes smoothly with the distance between electrons, from one value to another, and is half-way at 1.3 Å. That distance, set by a range parameter of 0.2 per bohr, is held fixed. Quantum ESPRESSO and Wannier90 tuned the share, and our DFT code gave the bands."], "structure": {"cell": {"a": 5.248}, "sites": [["B", "4a", 0, 0, 0], ["Sb", "4c", 0.25, 0.25, 0.25]], "relaxed_in": "r²SCAN", "starting_structure": "a calculated one from the Materials Project"}, "values": {"band_gap_by_the_optimally_tuned_hybrid_in_eV": 1.14, "excess_of_the_least_direct_gap_over_the_band_gap_by_the_optimally_tuned_hybrid_in_eV": 1.96, "tuned_share_of_exact_exchange_at_short_range_in_%": 18.5, "spread_of_the_Wannier_function_that_it's_tuned_on_in_Å²": 3.94}, "notes_on_the_results": {"notes": ["At long range the share is 9.2%, the inverse of the electronic permittivity, which by perturbation theory in r²SCAN is 10.8.", "The share at short range was tuned on a Wannier function of the topmost isolated valence bands (3 per formula unit), the one whose mean level was highest in a first trial. Its centre is 0.74 Å from Sb and 1.56 Å from B, and its spread is 3.94 Å².", "In exact theory, taking an electron out of the highest filled level costs just that level's depth. A solid's bands are too spread out to show whether a hybrid obeys this, so it is asked of the function. In a cell of 26 atoms, with 0.25 eV added for the hole's periodic images, taking the electron out cost 0.01 eV more than the depth at a share of 18%, and 0.08 eV less than the depth at a share of 24%. A straight line through those gives the tuned share, 18.5%. An error of a tenth in the images' term would move that by 1.8 points.", "Band gap in the tuned hybrid, with spin–orbit coupling: 1.14 eV, indirect, from Γ to a point near k = (0.92, 0.01, 0). The least direct gap is 3.10 eV, at Γ. Without the coupling the band gap is 1.25 eV. Here k is in the reciprocal axes of the conventional cell."]}, "run_times": {"this_calculation": ["Our DFT code, r²SCAN DFPT permittivity and Born charges with their ground state (2 atoms, 432 k-points, further k-points of its own for the field's response): 36 s on 4 vCPUs (Intel Xeon).", "pydefect, image-charge correction: 2 s on 4 vCPUs (AMD EPYC).", "Our DFT code, PBE-based global hybrid single point (2 atoms, 432 k-points): 5 s on 16 vCPUs (Intel Xeon).", "Our DFT code, PBE-based global hybrid single point with band energies (2 atoms, 432 k-points, bands at 1 k-point): 7 s on 16 vCPUs (Intel Xeon).", "Our DFT code, range-separated hybrid single point (2 atoms, 432 k-points): 6 s on 16 vCPUs (Intel Xeon).", "Our DFT code, r²SCAN+SOC single point with band energies (2 atoms, 7×7×7 k-mesh, with a search for the band edges over many further k-points): 24 s on 4 vCPUs (Intel Xeon).", "Our DFT code, PBE-based global hybrid+SOC single point with band energies (2 atoms, 432 k-points, bands at 1 k-point): 33 s on 16 vCPUs (Intel Xeon)."]}}